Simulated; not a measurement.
{"formula": "Ag2CuSnTe4", "space_group": "I-42m", "property": "relaxed structure and formation energy", "method": {"name": "r²SCAN+rVV10", "program": "dft"}, "notes": ["A learned potential took the relaxation's first steps, and DFT finished it. No distortion of lower symmetry was looked for, except any that an order of spins or orbitals brings, so the crystal may be unstable against one.", "The values with spin–orbit coupling rest on a further run, with no atom moved. All the others leave it out.", "The hull is built from a list of measured and predicted phases of these elements, in the same method. Most of those were relaxed by a learned potential and then loosely by DFT, which in a few left the potential's cell as it was.", "In our tests the cohesive energies of 22 transition metals missed by 0.4 eV per atom on average, and a compound carries its elements' errors in proportion.", "The states at the Fermi level are averaged over about 0.1 eV.", "The formation energy is relative to fcc Ag, fcc Cu, grey Sn and trigonal Te.", "Our list of phases has no other structure of this formula, so none was compared."], "values": {"formation_energy_eV_per_atom": -0.107, "energy_above_hull_meV_per_atom": 33, "cohesive_energy_eV_per_atom": 3.1, "band_gap_eV": 0.0, "states_at_fermi_level_per_eV_per_atom": 0.48, "unenhanced_sommerfeld_coefficient_mJ_per_K2_per_mol_of_atoms": 1.14, "density_g_per_cm3": 6.22, "volume_Å3_per_atom": 30.31, "magnetic_order": "none", "formation_energy_with_spin_orbit_eV_per_atom": -0.106, "band_gap_with_spin_orbit_eV": 0.0, "states_at_fermi_level_with_spin_orbit_per_eV_per_atom": 0.47, "dimensions_of_bonding": 3, "is_polar": false, "nearest_neighbours_Å": {"Cu–Te": 2.55, "Ag–Te": 2.74, "Sn–Te": 2.8}, "neighbours": {"Ag": "4 Te at 2.74 Å [AgTe₄ tetrahedron, angles 104 to 112°]", "Cu": "4 Te at 2.55 Å [CuTe₄ tetrahedron, angles 104 to 112°]", "Sn": "4 Te at 2.80 Å [SnTe₄ tetrahedron]", "Te": "1 Cu at 2.55 Å, 2 Ag at 2.74 Å and 1 Sn at 2.80 Å"}, "lowest_mixture_of_other_formulas": [{"formula": "Cu5Sn2Te7", "space_group": "C2", "share_of_atoms": 0.35, "formation_energy_eV_per_atom": -0.16, "structure_is_from": "the Materials Project"}, {"formula": "AgSnTe2", "space_group": "R-3m", "share_of_atoms": 0.3, "formation_energy_eV_per_atom": -0.208, "structure_is_by_analogy": true}, {"formula": "Ag2Te", "space_group": "P2_1/c", "share_of_atoms": 0.263, "formation_energy_eV_per_atom": -0.081, "structure_is_from": "the Materials Project"}, {"formula": "Te", "share_of_atoms": 0.087}], "energy_above_that_mixture_meV_per_atom": 33}, "structure": {"cell": {"a": 6.102, "c": 13.028}, "sites": [["Ag", "4d", 0, 0.5, 0.25], ["Cu", "2a", 0, 0, 0], ["Sn", "2b", 0, 0, 0.5], ["Te", "8i", 0.2324, 0.2324, 0.1209]], "relaxed_in": "r²SCAN+rVV10", "before_relaxation": {"source": "a calculated one from the Alexandria database", "space_group": "I-42m", "cell": {"a": 6.23, "c": 13.11}, "sites": [["Ag", "4d", 0, 0.5, 0.25], ["Cu", "2a", 0, 0, 0], ["Sn", "2b", 0, 0, 0.5], ["Te", "8i", 0.2323, 0.2323, 0.1213]]}}, "notes_on_the_results": {"notes": ["Through its 4 Te, Ag shares corners with 4 Ag (Ag–Te–Ag 104°), 4 Cu and 4 Sn. Through its 4 Te, Cu shares corners with 8 Ag and 4 Sn. Through its 4 Te, Sn shares corners with 8 Ag and 4 Cu.", "No lower state came from starting with parallel spins."], "on_the_method": {"known_error": "On compounds with a large volume per atom in our tests, it missed measured formation enthalpies by 0.06 eV per atom and volumes by 1.7% on average. Its competing phases and elements may have used any of our builds. Put on one zero, their energies agreed within 0.13 meV per atom in nine of ten, but about one magnetic run in fifty ended in another state."}}, "run_times": {"relaxation_and_ground_state": ["The learned potential PET-MAD, first guess at the structure, which DFT may not use (8 atoms): 15 s on 4 vCPUs (AMD EPYC).", "r²SCAN+rVV10 single point, 5 runs (8 atoms): from 13 s (147 k-points, light settings) to 26 s (392 k-points) on 4 vCPUs (AMD EPYC), summing to 94 s.", "r²SCAN+rVV10 relaxation (8 atoms, 147 k-points, 5 steps): 12 s on 16 vCPUs (AMD EPYC).", "r²SCAN+rVV10 single point with band energies (8 atoms, 200 k-points, bands at 99 k-points): 13 s on 16 vCPUs (AMD EPYC).", "r²SCAN+rVV10 single point with density of states (8 atoms, 75 k-points, 600-point k-mesh for the density of states): 28 s on 4 vCPUs (AMD EPYC).", "r²SCAN+rVV10+SOC single point with density of states (8 atoms, 75 k-points, 600-point k-mesh for the density of states): 24 s on 16 vCPUs (AMD EPYC).", "Together these used 22 vCPU-minutes."]}}